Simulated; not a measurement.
{"title": "P in place of Sb, by its depth in InSb(110)", "sort": "surface segregation", "process": "epitaxy on InSb from the vapour, or its doping, pretreatment or contamination", "equation": "P (deep) + Sb (shallow) → P (shallow) + Sb (deep)", "surface": "InSb(110): unreconstructed, and the face of cleavage rather than the usual one of growth. It is clean.", "series": [{"series": "surface segregation, as the crystal changes (dopant: P; its sublattice: anion sites; face: (110); cover: none)", "what_changes": "the crystal", "here": "InSb"}, {"series": "surface segregation, as the dopant changes (its sublattice: anion sites; crystal: InSb; face: (110); cover: none)", "what_changes": "the dopant", "here": "P"}], "method": {"slab": "The slab has 9 atomic layers, and was built at the bulk's r²SCAN+rVV10 lattice constants. Its lowest layer is held, as is the underside's ending of H. The top's reconstruction and cover were chosen, and weren't tested against others. The dopant was relaxed from the lattice's sites. No other form, such as an interstitial, was searched for. For this record DFT relaxed all but the 24 held atoms of the slab's 120 (In₅₄Sb₅₃PH₁₂), in a periodic cell of 13.83 by 13.04 Å at 90° (1.80 nm²) that is 32.5 Å high.", "dft": "Plane-wave PAW DFT in our DFT code, with a cutoff of 510 eV (around which the plane waves fade out), a 2×2 mesh of k-points shifted from Γ by 0.5 and 0.5 of a step, Gaussian smearing of 0.02 eV and a dipole correction. Structures were converged on r²SCAN+rVV10's own forces, to 0.03 eV/Å unless a doubt says otherwise, by our optimiser, in which a learned potential only chooses the next point. Each energy is then a single point with a search for lower electronic states, magnetic ones included. The values in HSE06-D3(BJ), rev-vdW-DF2, RPBE and ωB97M-V are such single points on r²SCAN+rVV10's structures, and not those methods' own minima or saddles. RPBE has no dispersion term, so can put a state that dispersion binds, as it does a large adsorbed molecule, far too high.", "search": "Each slab was relaxed by DFT from the built lattice, with no search for rebuilt forms, so a lower form may exist."}, "known_errors": ["This sort of step missed our check against measurements. Against 6 measured segregation enthalpies on Si(001) and Ge(001), r²SCAN+rVV10 was off by 0.29 eV on average (53% of their mean size), and too low in 4. On the same structures the error was 0.30 eV (53%) in HSE06-D3(BJ), 0.26 eV (47%) in rev-vdW-DF2, 0.28 eV (51%) in RPBE. Of 9 differences over 0.3 eV between those cases, r²SCAN+rVV10 had the right sign in 8, and was off by 0.39 eV (72%) on average. The references are all one laboratory's, from growth that may not have reached equilibrium, and no compound was checked.", "On our structures, mostly of non-metals, VASP's single points repeated 133 of r²SCAN+rVV10's barriers to 0.008 eV on average (1% of their mean size), and 159 reaction energies to 0.012 eV (1%). A finer k-mesh moved such values by under 0.01 eV on average (under 1%), and by 0.17 eV at most.", "Segregation energies can depend more on the k-mesh than that average, where the dopant gives a carrier. A dopant can also give its carrier to the surface's own states, and its energy then needn't have levelled off by the deep reference's layer.", "Energies are electronic ones, extrapolated to no smearing, with no zero-point, thermal or entropy terms and no spin–orbit coupling. They hold for this slab and coverage, and the slab's size wasn't varied for this case."], "values": [{"quantity": "segregation energy to the top atomic layer", "definition": "The neutral slab's energy with the P atom there, less that with it in the sixth atomic layer, so it's negative where the shallower site is favoured. There is one P atom to 180 Å² of the face, so neither state is the dilute bulk's.", "eV": {"r²SCAN+rVV10": 0.21, "HSE06-D3(BJ)": 0.14, "rev-vdW-DF2": 0.25, "RPBE": 0.24, "ωB97M-V": 0.15}, "agreement": "The slab's 4 methods with dispersion agree on the sign, and span 0.11 eV, or 52% of r²SCAN+rVV10's value. RPBE, without dispersion, has the same sign as r²SCAN+rVV10."}, {"quantity": "segregation energy to the second atomic layer", "definition": "As for the value before, at this site.", "eV": {"r²SCAN+rVV10": -0.05, "HSE06-D3(BJ)": -0.08, "rev-vdW-DF2": -0.02, "RPBE": -0.02, "ωB97M-V": -0.08}, "agreement": "The slab's 4 methods with dispersion agree on the sign, and span 0.06 eV."}, {"quantity": "segregation energy to the third atomic layer", "definition": "As for the value before, at this site.", "eV": {"r²SCAN+rVV10": 0.06, "HSE06-D3(BJ)": 0.06, "rev-vdW-DF2": 0.07, "RPBE": 0.08, "ωB97M-V": 0.06}, "agreement": "The slab's 4 methods with dispersion agree on the sign, and span 0.01 eV. RPBE, without dispersion, has the same sign as r²SCAN+rVV10."}, {"quantity": "segregation energy to the fourth atomic layer", "definition": "As for the value before, at this site.", "eV": {"r²SCAN+rVV10": -0.01, "HSE06-D3(BJ)": -0.01, "rev-vdW-DF2": -0.01, "RPBE": -0.01, "ωB97M-V": -0.01}, "agreement": "The slab's 4 methods with dispersion agree on the sign, and span 0.00 eV."}], "states": {"about": "All of these are r²SCAN+rVV10's, unless a key names another method. An atom's number is its place in the cell, and a bonded neighbour is any atom within about 1.3 times the sum of the covalent radii, which at a saddle can be a mere contact. A slab's gap and edges are those of the whole thin slab at its k-points, surface states and underside included, so they aren't the material's own. Those points omit Γ, so they can overstate even the slab's gap, and serve only to compare states. The dipole is the whole cell's, and is positive where its positive end is on top.", "each": [{"state": "P in the top atomic layer", "formula": "In₅₄Sb₅₃PH₁₂", "forms_relaxed_by_dft": 1, "bonded_neighbours_Å": {"P4": "In7 2.55, In8 2.55, In16 2.56"}, "bader_charges_e": {"P4": -0.83}, "gap_eV": {"r²SCAN+rVV10": 1.28, "HSE06-D3(BJ)": 1.58}, "band_edges_from_the_vacuum_eV": {"r²SCAN+rVV10": {"highest_filled": -4.91, "lowest_empty": -3.63}, "HSE06-D3(BJ)": {"highest_filled": -5.03, "lowest_empty": -3.45}}, "dipole_e_Å": 0.23, "positions_Å": "P4 2.31 4.62 25.80; In7 0.14 5.84 25.24; In8 4.47 5.84 25.24; In16 2.30 3.21 23.66"}, {"state": "P in the second atomic layer", "formula": "In₅₄Sb₅₃PH₁₂", "forms_relaxed_by_dft": 1, "bonded_neighbours_Å": {"P20": "In8 2.55, In32 2.61, In23 2.62, In22 2.62"}, "bader_charges_e": {"P20": -0.93}, "gap_eV": {"r²SCAN+rVV10": 1.28, "HSE06-D3(BJ)": 1.59}, "band_edges_from_the_vacuum_eV": {"r²SCAN+rVV10": {"highest_filled": -4.93, "lowest_empty": -3.65}, "HSE06-D3(BJ)": {"highest_filled": -5.05, "lowest_empty": -3.46}}, "dipole_e_Å": 0.22, "positions_Å": "In8 4.61 6.15 25.06; P20 4.61 8.07 23.38; In22 2.47 9.56 23.58; In23 6.75 9.56 23.58; In32 4.61 6.51 21.29"}, {"state": "P in the third atomic layer", "formula": "In₅₄Sb₅₃PH₁₂", "forms_relaxed_by_dft": 1, "bonded_neighbours_Å": {"P28": "In40 2.60, In32 2.62, In31 2.62, In16 2.62"}, "bader_charges_e": {"P28": -0.92}, "gap_eV": {"r²SCAN+rVV10": 1.31, "HSE06-D3(BJ)": 1.6}, "band_edges_from_the_vacuum_eV": {"r²SCAN+rVV10": {"highest_filled": -4.92, "lowest_empty": -3.62}, "HSE06-D3(BJ)": {"highest_filled": -5.04, "lowest_empty": -3.43}}, "dipole_e_Å": 0.24, "positions_Å": "In16 2.30 3.31 23.38; P28 2.30 4.78 21.21; In31 0.16 6.28 21.18; In32 4.45 6.28 21.18; In40 2.31 3.27 19.10"}, {"state": "P in the fourth atomic layer", "formula": "In₅₄Sb₅₃PH₁₂", "forms_relaxed_by_dft": 1, "bonded_neighbours_Å": {"P44": "In32 2.59, In56 2.60, In47 2.61, In46 2.61"}, "bader_charges_e": {"P44": -0.92}, "gap_eV": {"r²SCAN+rVV10": 1.28, "HSE06-D3(BJ)": 1.58}, "band_edges_from_the_vacuum_eV": {"r²SCAN+rVV10": {"highest_filled": -4.93, "lowest_empty": -3.66}, "HSE06-D3(BJ)": {"highest_filled": -5.05, "lowest_empty": -3.47}}, "dipole_e_Å": 0.23, "positions_Å": "In32 4.61 6.52 20.98; P44 4.61 8.04 18.88; In46 2.47 9.54 18.92; In47 6.75 9.54 18.92; In56 4.61 6.52 16.77"}, {"state": "P in the sixth atomic layer", "formula": "In₅₄Sb₅₃PH₁₂", "forms_relaxed_by_dft": 1, "bonded_neighbours_Å": {"P68": "In80 2.60, In56 2.60, In71 2.61, In70 2.61"}, "bader_charges_e": {"P68": -0.92}, "gap_eV": {"r²SCAN+rVV10": 1.3, "HSE06-D3(BJ)": 1.6}, "band_edges_from_the_vacuum_eV": {"r²SCAN+rVV10": {"highest_filled": -4.93, "lowest_empty": -3.63}, "HSE06-D3(BJ)": {"highest_filled": -5.04, "lowest_empty": -3.44}}, "dipole_e_Å": 0.23, "positions_Å": "In56 4.61 6.52 16.40; P68 4.61 8.03 14.29; In70 2.47 9.53 14.28; In71 6.75 9.53 14.28; In80 4.61 6.51 12.18"}]}, "run_times": ["r²SCAN+rVV10 relaxation in our DFT code, with the learned potential PET-MAD choosing the steps, 5 runs (120 atoms): 251 to 530 s each on 16 vCPUs (AMD EPYC, Intel Xeon).", "r²SCAN+rVV10 single point in our DFT code, with a search for lower electronic states, 5 runs (120 atoms): 294 to 574 s each on 16 vCPUs (AMD EPYC, Intel Xeon).", "rev-vdW-DF2 single point in our DFT code, with a search for lower electronic states, 5 runs (120 atoms): 177 to 621 s each on 16 vCPUs (AMD EPYC, AMD EPYC 9755, Intel Xeon).", "RPBE single point in our DFT code, with a search for lower electronic states, 5 runs (120 atoms): 271 to 702 s each on 16 vCPUs (AMD EPYC, AMD EPYC 9755, Intel Xeon, Intel Xeon 6975P-C, Intel Xeon Platinum 8488C).", "HSE06-D3(BJ) single point in our DFT code, with a search for lower electronic states, 5 runs (120 atoms): 1,167 to 2,661 s each on 32 vCPUs (AMD EPYC, Intel Xeon).", "ωB97M-V single point in our DFT code, with a search for lower electronic states, 5 runs (120 atoms): 4,486 to 8,773 s each on 32 vCPUs (AMD EPYC, Intel Xeon)."]}